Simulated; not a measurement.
{"formula": "CsBeMnSe3", "space_group": "Cmcm", "property": "electric field gradients and quadrupole couplings", "method": {"name": "r²SCAN+rVV10", "program": "dft", "known_error": "In our tests on 74 crystals, none a known magnet or with a U, 83 quadrupole couplings lay typically 10% from the measured ones, but small ones can be far off, and in four salts with nearly degenerate d orbitals Fe's Mössbauer splittings were mostly 1.6 to 3 times too large."}, "notes": ["The gradients are for atoms at rest. Vzz is the tensor's principal value of largest size. A coupling is the size of eQVzz/h, for the isotope's tabulated quadrupole moment Q (Stone, IAEA, INDC(NDS)-0833, 2021). A site's number counts its element's sites in the structure's order.", "The gradients are those of the magnetic state, whose order, uneven filling of the orbitals or slight distortion can give a site a gradient or an asymmetry that the structure's symmetry forbids. Where it makes a site's atoms differ, the largest is given. An NQR line leaves out the hyperfine field of that order, which would split it.", "The remaining notes are on the crystal's structure and ground state.", "Without a U, r²SCAN+rVV10 can turn an insulating sulfide or selenide with moments into a metal, as r²SCAN did GaV₄S₈ in our tests, though most such metals had no gap in HSE06 either.", "r²SCAN+rVV10 can give a metal moments that are too large, or that the real one lacks, and can choose the wrong order."], "caution": "Some of these results are doubtful; see the notes after them.", "values": {"sites": {"Cs": {"Vzz_1e21_V_per_m2": 9.8, "asymmetry": 0.86, "isotope": "133Cs", "quadrupole_coupling_size_MHz": 0.813, "highest_NQR_line_MHz": 0.16}, "Be": {"Vzz_1e21_V_per_m2": -0.15, "asymmetry": 0.22, "isotope": "9Be", "quadrupole_coupling_size_MHz": 0.194, "highest_NQR_line_MHz": 0.098}, "Mn": {"Vzz_1e21_V_per_m2": 2.31, "asymmetry": 0.12, "Vzz_axis": "towards a neighbouring Se", "isotope": "55Mn", "quadrupole_coupling_size_MHz": 18.4, "highest_NQR_line_MHz": 5.52}, "Se1": {"Vzz_1e21_V_per_m2": 13.5, "asymmetry": 0.95}, "Se2": {"Vzz_1e21_V_per_m2": 6.85, "asymmetry": 0.81}}}, "structure": {"cell": {"a": 3.746, "b": 15.764, "c": 10.144}, "sites": [["Cs", "4c", 0, 0.2626, 0.25], ["Be", "4c", 0, 0.5367, 0.25], ["Mn", "4a", 0, 0, 0], ["Se", "4c", 0, 0.954, 0.25], ["Se", "8f", 0, 0.3936, 0.5588]], "relaxed_in": "r²SCAN+rVV10", "starting_structure": "a calculated one from the Open Quantum Materials Database"}, "ground_state": {"method": "r²SCAN+rVV10", "program": "dft", "energy_above_hull_meV_per_atom": 35, "magnetic_order": "ferromagnetic", "kind_of_order_is_decided_in_this_method": false}, "notes_on_the_results": {"notes": ["Among the atoms of Mn, Vzz lies along 2 different directions.", "By Löwdin's projections, Mn's d orbitals hold 5.34 electrons, and dxy + dx²−y² − (dxz + dyz)/2 − dz² is +0.01, with z along the axis of Vzz. These counts move charge from anions to cations, so they compare only between sites with like neighbours, and to about 0.03 electron. A positive imbalance makes Vzz more positive, but uneven p orbitals, which aren't counted, often outweigh it.", "At Cs, Be, Se1 and Se2, a coarser mesh of k-points may change the gradient by up to a quarter, or by 0.04 × 10²¹ V/m² where it is small.", "Where the asymmetry is near 1, Vzz's sign and axis say little.", "The remaining notes are on the crystal's structure and ground state.", "The magnetic order is undecided, since the lowest states are too close to rank with confidence."]}, "run_times": {"this_property": ["r²SCAN+rVV10 single point with electric field gradients, 2 runs (12 atoms, spin-polarised): 67 s (375 k-points) and 2.6 min (640 k-points) on 16 vCPUs (Intel Xeon).", "r²SCAN+rVV10 single point (12 atoms, 320 k-points, spin-polarised): 46 s on 16 vCPUs (AMD EPYC).", "Together these used 72 vCPU-minutes."]}}